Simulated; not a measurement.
{"formula": "Cu3O2(BO3)", "space_group": "P2_1/c", "property": "effective masses", "method": {"name": "r²SCAN without spin–orbit coupling or phonons, as the bare bands' conductivity masses, averaged over each edge's carriers at 300 K", "program": "The DFT code and BoltzTraP2 26.3.1", "known_error": "We have no test on magnets or on bands as narrow as its electrons', whose masses depend strongly on the functional, and whose real carriers often hop as small polarons."}, "notes": ["A carrier's mass is the harmonic mean over directions.", "The distance to the next band is the least at one k-point, among the states within 0.1 eV of the edge.", "The moments are held in their order, which a real crystal may have lost at 300 K. Another order, even of nearly the same energy, can halve or double a heavy mass.", "Coordinates of k are in the reciprocal axes of the conventional cell.", "The remaining notes are on the crystal's structure and ground state.", "r²SCAN can choose the wrong magnetic order, or give one to a crystal that really has none."], "caution": "Some of these results are doubtful; see the notes after them.", "values": {"electron_mass_mₑ": 7.1, "electron_masses_by_direction_mₑ": {"along b": 4.1, "at 13° from the normal to the ab plane": 8.5, "at 13° from a": 15}, "electron_density_of_states_mass_mₑ": 7.9, "effective_density_of_conduction_states_at_300_K_per_cm3": 5.6e+20, "conduction_bottom_at": "zone-boundary point k = (0.5, 0.5, 0)", "distance_to_the_next_conduction_band_of_its_spin_eV": 0.19, "hole_mass_mₑ": 2.8, "hole_masses_by_direction_mₑ": {"at 9° from the normal to the bc plane": 2.0, "along b": 2.7, "at 9° from c": 5.3}, "hole_density_of_states_mass_mₑ": 3.5, "effective_density_of_valence_states_at_300_K_per_cm3": 1.6e+20, "valence_top_at": "near k = (0.01, 0.18, −0.39)", "distance_to_the_next_valence_band_of_its_spin_eV": 0.02}, "structure": {"cell": {"a": 3.261, "b": 9.351, "c": 11.868, "beta": 93.62}, "sites": [["Cu", "2a", 0, 0, 0], ["Cu", "2d", 0.5, 0, 0.5], ["Cu", "4e", 0.0924, 0.0218, 0.2755], ["Cu", "4e", 0.3936, 0.7325, 0.6231], ["B", "4e", 0.3557, 0.7373, 0.3702], ["O", "4e", 0.013, 0.5831, 0.6434], ["O", "4e", 0.2065, 0.128, 0.4116], ["O", "4e", 0.307, 0.6725, 0.2671], ["O", "4e", 0.3368, 0.6587, 0.4672], ["O", "4e", 0.4408, 0.618, 0.872]], "relaxed_in": "r²SCAN", "starting_structure": "a calculated one from the Materials Project"}, "ground_state": {"method": "r²SCAN", "program": "dft", "energy_above_hull_meV_per_atom": 24, "magnetic_order": "antiferromagnetic"}, "notes_on_the_results": {"notes": ["HSE06 puts the conduction bottom at Γ, so the electrons' masses may differ from these.", "The gap of these bands, 0.19 eV, is well under HSE06's, 1.13, but HSE06 can overstate the gaps of such compounds, so either may be the nearer.", "The real crystal may be a metal, without these band edges.", "The remaining notes are on the crystal's structure and ground state.", "Without a U, the gap in r²SCAN of a compound with moments on an open d shell can be several times too narrow."]}, "run_times": {"this_property": ["r²SCAN single point with band energies, 9 runs (36 atoms, 108 k-points, spin-polarised): from 67 s (bands at 85 k-points) to 2.0 min (bands at 142 k-points) on 16 vCPUs (AMD EPYC), summing to 14 min.", "BoltzTraP2, band interpolation and Boltzmann transport (36 atoms, 16 bands, 592 irreducible k-points): 9 s on 4 vCPUs (AMD EPYC).", "Together these used 3.9 vCPU-hours."]}}